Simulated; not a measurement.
{"material": "amorphous Si₇₃Ca₂₇ oxide", "family": "silicate glasses and oxynitrides", "design": {"base": "Si", "second": "Ca", "second_percent": 27, "third": null, "third_percent": 0, "fourth": null, "fourth_percent": 0, "nitrogen": 0}, "nominal_atomic_percent": {"Ca": 9.89, "O": 63.37, "Si": 26.74}, "method": "One cell of this glass, which learned potentials quenched from the melt and DFT then relaxed. One cell's values scatter about the glass's. Springs kept the hot anions from pairing. So fast a quench leaves more disorder than a real glass has, and the composition may really crystallise or unmix. VASP then calculated the cells in r²SCAN+rVV10 at one k-point, without spin. A cell counts as relaxed if no force is over 0.15 eV/Å. A learned potential proposes how the ions follow a strain or a field, and directions in which it slides are pinned. That can leave one cell's modulus a fifth too high. The moduli are Voigt's averages, an upper bound. Neighbours are counted within 1.32 times the cation's usual distance to its three nearest anions, and their means are over the cations. The mean bond length averages each kind of bond's median. The formation energy is from the elements' crystals and molecules, whose runs had their own cutoff and k-meshes, with no correction. The electrons' responses are plain r²SCAN's. The spectrum is of independent electrons on a finer mesh, with the empty bands raised by HSE06's shift. Tauc's line is fitted where α is 30,000 to 200,000 per cm, and no gap is given where it ends well below the cells' lowest transitions. The index is at 633 nm, from ε∞ in a finite field, with that spectrum's dispersion.", "check_against_measurements": {"summary": "Against measurements on dense films and bulk glasses of oxides and oxynitrides, this method's mean error, and its root-mean-square error in a change, were: density 1% low and 5% (45 cases); Young's modulus 18% low and 21% (29 cases); index 1% high and 3% (34 cases); dielectric constant κ 3% low and 37% (76 cases); Tauc gap 13% low and 23% (31 cases, and 1 with no value). Over amorphous materials of all sorts, they were 1% high and 2% for 50 bond lengths, and 1% high and 13% for 53 coordination numbers. No formation energy or thermal conductivity was compared.", "properties": {"density": {"bar": "met", "least_change_taken_as_resolved": "12%"}, "Young's modulus": {"bar": "missed, with an error in a change of 21% (23% among films), against a bar of 11% and 64% for predicting no change", "least_change_taken_as_resolved": "26%"}, "refractive index": {"bar": "missed, with an error in a change of 4.1% among films, against a bar of 3.5% and 19% for predicting no change", "least_change_taken_as_resolved": "7%"}, "dielectric constant κ": {"bar": "missed, with an error in a change of 37% (45% among films), against a bar of 15% and 90% for predicting no change", "least_change_taken_as_resolved": "57%"}, "Tauc gap": {"bar": "missed, with an error in a change of 23%, against a bar of 9% and 39% for predicting no change", "least_change_taken_as_resolved": "26%"}, "mean bond length": {"bar": "missed, with an error in a change of 2.7% among films, against a bar of 2% and 22% for predicting no change", "least_change_taken_as_resolved": "4%"}, "mean coordination number": {"bar": "missed, with an error in a change of 13% (15% among films), against a bar of 10% and 69% for predicting no change", "least_change_taken_as_resolved": "17%"}}}, "atoms_in_the_cell": {"Ca": 10, "O": 64, "Si": 27}, "density_g_per_cm3": 2.498, "youngs_modulus_gpa": 70.594, "mean_coordination": 4.459, "mean_bond_length_angstrom": 1.883, "formation_energy_ev_per_atom": -3.066, "static_dielectric_constant": 5.772, "refractive_index": 1.55, "tauc_gap_ev": 6.458, "bulk_modulus_gpa": 42.358, "shear_modulus_gpa": 28.879, "electronic_dielectric_constant": 2.368, "hse06_gap_between_levels_at_gamma_ev": 5.277, "failures": [], "structure_from_the_learned_potential": {"cubic_cell_side_angstrom": 11.357, "positions_angstrom": {"Ca": [[6.135, 9.525, 10.922], [0.057, 5.851, 1.506], [11.234, 5.62, 4.897], [10.449, 0.423, 3.836], [7.011, 1.763, 2.147], [2.736, 0.979, 7.43], [2.105, 9.349, 6.232], [10.013, 2.24, 7.679], [11.001, 9.189, 0.68], [2.69, 6.196, 9.234]], "O": [[5.725, 7.08, 6.569], [3.308, 11.142, 5.568], [5.369, 2.462, 0.23], [3.294, 0.844, 0.685], [7.664, 10.789, 7.386], [9.2, 2.194, 2.839], [8.353, 9.043, 0.32], [8.375, 7.047, 6.429], [9.527, 3.358, 9.569], [5.022, 1.248, 4.1], [10.513, 3.763, 6.054], [3.445, 4.962, 7.63], [7.82, 6.69, 1.338], [1.624, 7.602, 4.777], [3.918, 3.22, 5.669], [3.444, 7.721, 2.972], [1.107, 3.348, 1.531], [5.535, 9.324, 7.877], [10.179, 9.952, 7.598], [0.935, 2.426, 10.42], [6.154, 6.329, 3.266], [0.803, 0.016, 0.199], [5.296, 0.601, 7.504], [10.279, 4.808, 3.215], [7.09, 8.889, 2.589], [0.507, 9.984, 4.501], [8.702, 9.52, 5.409], [6.167, 0.016, 9.934], [5.273, 6.996, 9.182], [6.951, 5.013, 5.394], [0.073, 7.962, 2.601], [8.488, 7.229, 3.885], [10.944, 0.49, 9.237], [3.586, 5.838, 4.987], [7.685, 7.05, 10.14], [1.437, 10.561, 7.911], [9.512, 10.289, 2.333], [7.084, 11.123, 1.347], [7.739, 4.252, 2.847], [7.732, 2.78, 0.08], [5.473, 3.713, 3.584], [2.293, 9.884, 1.709], [3.97, 1.486, 9.541], [0.658, 2.587, 4.192], [3.112, 2.817, 3.159], [10.041, 1.572, 0.123], [9.698, 4.053, 0.927], [3.308, 7.885, 7.683], [10.142, 7.124, 0.101], [10.59, 7.767, 5.181], [3.135, 3.417, 11.168], [0.921, 1.999, 6.846], [1.409, 0.924, 2.52], [7.118, 5.454, 8.047], [5.836, 10.465, 5.436], [4.549, 8.87, 0.846], [0.082, 9.262, 9.857], [6.317, 2.547, 9.11], [1.699, 5.609, 3.119], [6.23, 4.811, 10.444], [9.561, 0.639, 5.982], [1.612, 4.401, 5.819], [1.267, 5.156, 10.874], [4.343, 10.181, 3.26]], "Si": [[4.561, 11.064, 4.587], [0.325, 8.474, 4.077], [0.038, 10.291, 8.673], [7.342, 7.314, 2.746], [3.738, 9.11, 2.165], [6.61, 6.05, 9.462], [1.566, 2.525, 2.859], [4.346, 2.734, 4.185], [8.986, 7.954, 5.232], [1.538, 3.666, 11.315], [9.33, 3.008, 11.081], [6.113, 10.592, 7.024], [4.886, 7.821, 7.753], [8.071, 9.954, 1.754], [2.644, 6.625, 3.865], [0.582, 3.107, 5.779], [2.014, 0.049, 1.294], [6.597, 4.861, 3.81], [6.446, 3.213, 10.58], [3.882, 2.006, 11.098], [8.607, 7.403, 0.1], [11.347, 1.126, 10.663], [3.206, 4.682, 6.1], [9.305, 3.769, 2.548], [7.042, 6.127, 6.571], [9.094, 10.607, 6.589], [5.537, 1.105, 9.039]]}}, "structure_relaxed_by_dft": {"cubic_cell_side_angstrom": 11.321, "positions_angstrom": {"Ca": [[6.138, 9.578, 10.934], [0.06, 5.831, 1.493], [11.243, 5.596, 4.893], [10.437, 0.434, 3.833], [6.981, 1.796, 2.176], [2.748, 0.979, 7.422], [2.066, 9.33, 6.213], [9.939, 2.248, 7.647], [10.932, 9.158, 0.665], [2.665, 6.161, 9.188]], "O": [[5.713, 7.094, 6.54], [3.302, 11.096, 5.561], [5.354, 2.457, 0.251], [3.281, 0.826, 0.696], [7.654, 10.701, 7.371], [9.187, 2.199, 2.851], [8.339, 9.039, 0.347], [8.361, 7.008, 6.391], [9.506, 3.363, 9.539], [5.012, 1.214, 4.073], [10.488, 3.764, 6.055], [3.499, 4.93, 7.618], [7.743, 6.68, 1.314], [1.64, 7.572, 4.739], [3.916, 3.176, 5.651], [3.449, 7.655, 2.922], [1.083, 3.319, 1.513], [5.453, 9.319, 7.871], [10.192, 9.893, 7.522], [0.932, 2.404, 10.362], [6.1, 6.311, 3.266], [0.789, 0.008, 0.189], [5.313, 0.633, 7.465], [10.27, 4.81, 3.218], [7.045, 8.878, 2.591], [0.519, 9.955, 4.465], [8.682, 9.482, 5.359], [6.241, 0.061, 9.872], [5.202, 6.973, 9.14], [6.905, 4.982, 5.395], [0.103, 7.93, 2.555], [8.456, 7.195, 3.842], [10.866, 0.471, 9.197], [3.603, 5.793, 4.963], [7.616, 7.091, 10.095], [1.455, 10.542, 7.911], [9.491, 10.262, 2.363], [7.061, 11.119, 1.367], [7.73, 4.267, 2.851], [7.706, 2.793, 0.093], [5.474, 3.672, 3.562], [2.279, 9.834, 1.706], [3.98, 1.461, 9.523], [0.664, 2.589, 4.197], [3.109, 2.791, 3.132], [9.999, 1.57, 0.127], [9.68, 4.055, 0.931], [3.252, 7.834, 7.612], [10.084, 7.089, 0.096], [10.57, 7.736, 5.127], [3.119, 3.398, 11.139], [0.913, 1.971, 6.851], [1.384, 0.91, 2.521], [7.08, 5.452, 8.038], [5.828, 10.404, 5.423], [4.54, 8.844, 0.821], [0.073, 9.218, 9.825], [6.283, 2.603, 9.082], [1.701, 5.546, 3.121], [6.2, 4.838, 10.454], [9.516, 0.64, 5.959], [1.628, 4.378, 5.846], [1.249, 5.138, 10.826], [4.326, 10.117, 3.253]], "Si": [[4.554, 11.003, 4.574], [0.343, 8.442, 4.034], [0.042, 10.251, 8.64], [7.283, 7.296, 2.73], [3.726, 9.062, 2.144], [6.551, 6.061, 9.442], [1.552, 2.519, 2.85], [4.339, 2.7, 4.162], [8.964, 7.915, 5.187], [1.521, 3.645, 11.266], [9.299, 3.012, 11.051], [6.095, 10.555, 7.015], [4.834, 7.805, 7.718], [8.044, 9.944, 1.784], [2.659, 6.576, 3.841], [0.59, 3.091, 5.789], [1.99, 0.034, 1.292], [6.568, 4.847, 3.804], [6.418, 3.238, 10.569], [3.875, 1.99, 11.077], [8.551, 7.394, 0.093], [11.291, 1.115, 10.614], [3.23, 4.648, 6.091], [9.291, 3.774, 2.554], [7.012, 6.115, 6.557], [9.072, 10.554, 6.553], [5.553, 1.137, 9.003]]}}, "run_times": ["melt and quench on the learned potential PET-MAD-S 1.6 (with VASP's single points, to correct its pressure), 6 runs (101 atoms): 3,902 to 9,872 s each on 4 vCPUs (AMD EPYC, Intel Xeon).", "r²SCAN+rVV10 relaxation in VASP, 6 runs (101 atoms): 235 to 771 s each on 16 vCPUs (AMD EPYC, Intel Xeon).", "r²SCAN response to a field in VASP, 4 runs (101 atoms): 751 to 2,010 s each on 16 vCPUs (AMD EPYC, Intel Xeon).", "r²SCAN+rVV10 force constants in VASP, 4 runs (101 atoms): 552 to 826 s each on 16 vCPUs (AMD EPYC).", "r²SCAN+rVV10 elastic constants in VASP, 6 runs (101 atoms): 767 to 1,436 s each on 16 vCPUs (AMD EPYC, Intel Xeon).", "HSE06 levels in VASP, 4 runs (101 atoms): 152 to 303 s each on 16 vCPUs (AMD EPYC, Intel Xeon).", "r²SCAN optical spectrum in VASP, 4 runs (101 atoms): 386 to 849 s each on 16 vCPUs (AMD EPYC, Intel Xeon).", "r²SCAN response to a field in VASP (again, by damped steps, as the Born charges had missed their sum rule), 2 runs (101 atoms): 1,971 to 3,770 s each on 16 vCPUs (AMD EPYC)."]}